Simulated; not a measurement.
{"formula": "DyCuS2", "space_group": "Pnma", "property": "band gap", "method": {"name": "HSE06, without phonons or spin–orbit coupling", "program": "our DFT code", "known_error": "In our tests on 80 compounds of Cu or Ag, HSE06 missed the measured gap by 0.35 eV on average, and was usually too narrow."}, "notes": ["HSE06's band edges were sought on its k-mesh, at points where the ground state's bands lie at or near their edges, and where its own levels pointed to a narrower gap. So a place that symmetry doesn't fix is usually taken from those bands, and is only rough.", "Real 4f levels can lie within the gap, and absorb light below it.", "Coordinates of k are in the reciprocal axes of the conventional cell.", "The remaining notes are on the crystal's structure and ground state.", "Dy is calculated as trivalent, with its 4f electrons held in the core, so their moment and levels are left out. Its PAW file is pslibrary's, regenerated with an added f projector that was set by agreement with VASP."], "values": {"band_gap_eV": 2.59, "gap_type": "indirect", "valence_top_at": "Γ", "conduction_bottom_at": "near k = (0, 0, 0.3)", "least_direct_gap_eV": 2.67, "least_direct_gap_at": "Γ"}, "structure": {"cell": {"a": 13.416, "b": 3.94, "c": 6.238}, "sites": [["Dy", "4c", 0.1342, 0.25, 0.0013], ["Cu", "4c", 0.4567, 0.25, 0.124], ["S", "4c", 0.2973, 0.25, 0.2565], ["S", "4c", 0.4607, 0.25, 0.7467]], "relaxed_in": "r²SCAN", "starting_structure": "a measured one from the Crystallography Open Database"}, "ground_state": {"method": "r²SCAN", "program": "our DFT code", "energy_above_hull_meV_per_atom": 0, "band_gap_eV": 1.85, "magnetic_order_without_4f_moments": "none"}, "run_times": {"this_property": ["Our DFT code, HSE06 single point with band energies (16 atoms, 30 k-points, bands at 6 k-points): 3.1 min on 16 vCPUs (AMD EPYC)."]}}